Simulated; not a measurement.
{"formula": "TiSe2", "space_group": "P-3m1", "property": "the optical frequencies, with the atoms that move in each", "method": {"name": "lattice dynamics at Γ, starting from the crystal as relaxed in BEEF-vdW", "program": "VASP 6.6.1", "run_in": "BEEF-vdW", "as_run": ["VASP calculated the vibrations at Γ from displacements in BEEF-vdW, for the relaxed crystal."], "in_general": "The harmonic frequencies at the zone centre of the primitive cell are calculated in the ground state's own method and magnetic order, for a metal or an insulator. They leave out the longitudinal shift, anharmonicity and the rest of the zone, so they can't show that a crystal is stable. Against 15 or more crystals' measurements, r²SCAN's and HSE06's highest frequency was typically 2 or 3% off, more if soft. Our DFT code gives the force constants, or VASP the forces on displaced atoms, from which our own scripts take them. The scripts impose the crystal's symmetry and the acoustic sum rule, and find the modes."}, "notes": ["VASP calculated the vibrations at Γ from displacements in BEEF-vdW, for the relaxed crystal."], "structure": {"cell": {"a": 3.569, "c": 6.552}, "sites": [["Ti", "1a", 0, 0, 0], ["Se", "2d", "1/3", "2/3", 0.2357]], "relaxed_in": "BEEF-vdW", "starting_structure": "a measured one from the Crystallography Open Database"}, "values": {"lowest_optical_vibration_at_Γ_in_cm⁻¹": 98, "highest_vibration_at_Γ_without_the_longitudinal_shift_in_cm⁻¹": 281}, "notes_on_the_results": {"notes": ["Optical vibrations at Γ in cm⁻¹, each with the element that has the largest share of its kinetic energy: 98 (×2, 77% Ti), 133 (×2, 100% Se), 188 (100% Se), 281 (77% Ti).", "Each element's frequency in cm⁻¹, if one of its atoms moved in every primitive cell, all in step, with the other atoms held, as a root mean square over sites and directions: Ti 159 and Se 125. That leaves out the forces between an atom and its own copies, the nearest 3.6 Å away, so an atom that moved alone could be far faster. The root mean square of all the frequencies at Γ, with the three acoustic ones as zero, is 137 cm⁻¹."]}, "run_times": {"this_calculation": ["VASP, BEEF-vdW forces in one displaced cell for Γ phonons, 3 runs (3 atoms, 3,240 k-points): 2.9 to 3.9 min each on 16 vCPUs (AMD EPYC), summing to 10 min."]}}